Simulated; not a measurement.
{"formula": "Au13In2", "space_group": "P-1", "property": "electric field gradients and quadrupole couplings", "method": {"name": "r²SCAN", "program": "dft", "known_error": "These runs use's own PAW data, which differ from the ground state's."}, "notes": ["The gradients are for atoms at rest. Vzz is the tensor's principal value of largest size. A coupling is the size of eQVzz/h, for the isotope's tabulated quadrupole moment Q (Stone, IAEA, INDC(NDS)-0833, 2021). A site's number counts its element's sites in the structure's order.", "Spin–orbit coupling is left out, which can move the gradients at and beside Au and In. In our tests it moved some heavy elements' by next to nothing, and Bi's in Bi₂Se₃ by over half."], "caution": "Some of these results are doubtful; see the notes after them.", "values": {"sites": {"Au1": {"Vzz_1e21_V_per_m2": 18.0, "asymmetry": 0.38, "Vzz_axis": "at 68° to its shortest bond (to Au)", "isotope": "197Au", "quadrupole_coupling_size_MHz": 238, "highest_NQR_line_MHz": 122}, "Au2": {"Vzz_1e21_V_per_m2": 16.3, "asymmetry": 0.08, "Vzz_axis": "at 72° to its shortest bond (to Au)", "isotope": "197Au", "quadrupole_coupling_size_MHz": 216, "highest_NQR_line_MHz": 108}, "Au3": {"Vzz_1e21_V_per_m2": -9.35, "asymmetry": 0.86, "Vzz_axis": "along b", "isotope": "197Au", "quadrupole_coupling_size_MHz": 124, "highest_NQR_line_MHz": 69.0}, "Au4": {"Vzz_1e21_V_per_m2": -11.7, "asymmetry": 0.51, "Vzz_axis": "at 31° to its shortest bond (to Au)", "isotope": "197Au", "quadrupole_coupling_size_MHz": 155, "highest_NQR_line_MHz": 80.9}, "Au5": {"Vzz_1e21_V_per_m2": -8.49, "asymmetry": 0.26, "Vzz_axis": "at 16° to its shortest bond (to Au)", "isotope": "197Au", "quadrupole_coupling_size_MHz": 112, "highest_NQR_line_MHz": 56.8}, "Au6": {"Vzz_1e21_V_per_m2": -5.78, "asymmetry": 0.51, "Vzz_axis": "towards a neighbouring Au", "isotope": "197Au", "quadrupole_coupling_size_MHz": 76.4, "highest_NQR_line_MHz": 39.8}, "Au7": {"Vzz_1e21_V_per_m2": 10.0, "asymmetry": 0.29, "Vzz_axis": "towards a neighbouring In", "isotope": "197Au", "quadrupole_coupling_size_MHz": 133, "highest_NQR_line_MHz": 67.3}, "In": {"Vzz_1e21_V_per_m2": -6.3, "asymmetry": 0.74, "isotope": "115In", "quadrupole_coupling_size_MHz": 118, "highest_NQR_line_MHz": 18.7}}}, "structure": {"cell": {"a": 5.682, "b": 7.19, "c": 7.902, "alpha": 63.27, "beta": 87.44, "gamma": 78.49}, "sites": [["Au", "1a", 0, 0, 0], ["Au", "2i", 0.0062, 0.4292, 0.7738], ["Au", "2i", 0.1553, 0.7817, 0.785], ["Au", "2i", 0.2781, 0.1429, 0.4485], ["Au", "2i", 0.349, 0.3419, 0.0606], ["Au", "2i", 0.4189, 0.0846, 0.809], ["Au", "2i", 0.4965, 0.5032, 0.3152], ["In", "2i", 0.1637, 0.7996, 0.3929]], "relaxed_in": "r²SCAN", "starting_structure": "a calculated one from the Alexandria database"}, "ground_state": {"method": "r²SCAN", "program": "dft", "energy_above_hull_meV_per_atom": 33, "magnetic_order": "none"}, "notes_on_the_results": {"notes": ["At Au3, a coarser mesh of k-points changes the gradient by 7%.", "At Au4, a coarser mesh of k-points changes the gradient by 6%.", "At Au6, a coarser mesh of k-points changes the gradient by 9%.", "By Löwdin's projections in the DFT code, Au1's d orbitals hold 9.73 electrons, and dxy + dx²−y² − (dxz + dyz)/2 − dz² is −0.02, with z along the axis of Vzz; Au2's d orbitals hold 9.75 electrons, and dxy + dx²−y² − (dxz + dyz)/2 − dz² is −0.04, with z along the axis of Vzz; Au4's d orbitals hold 9.73 electrons, and dxy + dx²−y² − (dxz + dyz)/2 − dz² is −0.01, with z along the axis of Vzz. These counts move charge from anions to cations, so they compare only between sites with like neighbours, and to about 0.03 electron. A positive imbalance makes Vzz more positive, but uneven p orbitals, which aren't counted, often outweigh it.", "The gradient at Au1, Au2, Au3, Au4, Au5, Au6 and Au7 is less sure than the known error says. Those of linear gold(I) were 11 to 38% too small, and those of square-planar gold(III) up to 1.9 mm/s off, most of all where the measured one is near zero.", "At In, a coarser mesh of k-points may change the gradient by up to a quarter, or by 0.04 × 10²¹ V/m² where it is small.", "Where the asymmetry is near 1, Vzz's sign and axis say little."]}, "run_times": {"this_property": ["r²SCAN single point with electric field gradients (15 atoms, 693 k-points): 1.8 min on 16 vCPUs (Intel Xeon).", "r²SCAN single point with electric field gradients on a coarser k-mesh as a check (15 atoms, 378 k-points): 80 s on 16 vCPUs (Intel Xeon).", "r²SCAN single point (15 atoms, 378 k-points): 49 s on 16 vCPUs (AMD EPYC).", "Together these used 64 vCPU-minutes."]}}